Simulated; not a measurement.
{"formula": "Sn3(P2O7)2", "space_group": "P2_1/c", "property": "Bader charges", "method": {"name": "r²SCAN, with Bader's analysis of the density", "program": "our DFT code", "known_error": "In our tests on over 100 crystals, our DFT code's and VASP's mean charges of an element differed by 0.01 e in the median, and by about 0.3 e at most, in perchlorates, where our DFT code's match a calculation with all the electrons."}, "notes": ["Sites are numbered by element in the order of the structure's list, and are given only where an element's atoms differ by 0.05 e or more.", "A Bader charge is not an oxidation state: in a salt it's usually smaller, and in an alloy it also counts how the atoms share the space.", "Our own script averages the atoms' charges, and gives any maximum of the density on a bond between two like atoms of a non-metal or metalloid to those atoms.", "The values leave out spin–orbit coupling.", "The remaining notes are on the crystal's structure and ground state.", "The gap in r²SCAN is typically 20 to 30% too narrow, by our tests."], "caution": "The crystal's structure or ground state is in some doubt; see the notes after the results.", "values": {"mean_charges_e": {"Sn": 1.96, "P": 3.87, "O": -1.53}, "charges_of_unlike_sites_e": {"Sn1": 2.73, "Sn2": 1.58, "O1": -1.5, "O2": -1.53, "O3": -1.51, "O4": -1.5, "O5": -1.6, "O6": -1.53, "O7": -1.53}, "mean_basin_volumes_Å3": {"Sn": 19.4, "P": 2.8, "O": 16.3}}, "structure": {"cell": {"a": 9.184, "b": 8.867, "c": 7.804, "beta": 106.95}, "sites": [["Sn", "2a", 0, 0, 0], ["Sn", "4e", 0.3033, 0.0706, 0.706], ["P", "4e", 0.1385, 0.6836, 0.8716], ["P", "4e", 0.3341, 0.0298, 0.2854], ["O", "4e", -0.0037, 0.1385, 0.7895], ["O", "4e", 0.1489, 0.5943, 1.0389], ["O", "4e", 0.1368, 0.6469, 0.4033], ["O", "4e", 0.194, 0.0988, 0.1461], ["O", "4e", 0.289, 0.6446, 0.8126], ["O", "4e", 0.362, 0.1115, 0.4619], ["O", "4e", 0.5318, 0.5289, 0.2881]], "relaxed_in": "r²SCAN", "starting_structure": "a calculated one from the Alexandria database"}, "ground_state": {"method": "r²SCAN", "program": "our DFT code", "energy_above_hull_meV_per_atom": 34, "magnetic_order": "none"}, "notes_on_the_results": {"notes": ["The remaining notes are on the crystal's structure and ground state.", "The crystal's relaxation moved far from the starting structure."]}, "run_times": {"this_property": ["Our DFT code, r²SCAN single point with Bader charges (42 atoms, 72 k-points): 29 s on 16 vCPUs (AMD EPYC)."]}}